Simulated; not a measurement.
{"formula": "Ba5Si2Bi", "space_group": "I4/mcm", "property": "orbital make-up of the electronic states", "method": {"name": "r²SCAN, with Löwdin's projections of the states", "program": "our DFT code", "known_error": "In our tests on 61 crystals, our DFT code and VASP agreed within 0.05 eV on a centre and 1 point on a share nine times in ten, but another choice of orbitals often changes a share by 10 to 60% of itself, and typically moves a centre by 0.1 eV, or by 0.3 for an early metal's d and 0.7 for a metal's p."}, "notes": ["Our DFT code projects the states on free atoms' orbitals, made orthogonal by Löwdin's method, and our own script averages over energy, so counts and shares are approximate.", "A shell's centre is the mean energy of the middle 80% of its filled states, over all its element's atoms, and its marks are the means around their 10% and 90% points. Its count includes its share of the bonds, so a formally empty shell has one too.", "Energies are from the valence-band top, and states are counted down to −17 eV. A shell may have gaps between its marks, so its centre is a mean and needn't be a level. Weight in a distant band can pull a mark far out, and the centre too.", "The shares of the highest filled and the lowest empty state are means over any states that are degenerate with them. Those within 0.3 eV can differ, since a flatter band nearby can outweigh that state.", "The rest of the states lies in shells that aren't named, such as most elements' outer s, or in no orbital, as between the atoms. Most metals' empty p shells aren't projected on, so their neighbours' counts and shares take in part of that weight.", "The empty d shell of Ba is projected on for the shares, and not for the counts.", "The d shell of Ba is wide enough to take in part of the neighbours' states, so its weight in the filled states can be too high.", "These states are calculated without spin–orbit coupling, which would split Ba 5p and Bi 6p.", "The remaining notes are on the crystal's structure and ground state.", "Without spin–orbit coupling, the gap in r²SCAN of a compound of Pb, Bi or Po can be far wider than the real one, as it is in PbTe and Bi₂Te₃.", "r²SCAN can choose the wrong magnetic order, or give one to a crystal that really has none."], "values": {"filled_shells": {"Ba 5p": {"electrons_per_atom": 6.0, "centre_eV": -14.32, "lower_mark_eV": -14.9, "upper_mark_eV": -14.1}, "Si 3p": {"electrons_per_atom": 4.0, "centre_eV": -1.45, "lower_mark_eV": null, "upper_mark_eV": -0.5}, "Bi 6s": {"electrons_per_atom": 1.8, "centre_eV": -10.45, "lower_mark_eV": -10.7, "upper_mark_eV": -10.4}, "Bi 6p": {"electrons_per_atom": 4.9, "centre_eV": -2.0, "lower_mark_eV": -2.6, "upper_mark_eV": -1.4}}, "shares_within_0.3_eV_of_the_valence_band_top_percent": {"Ba 5d": 53, "Si 3p": 24, "Bi 6p": 4, "the rest": 19}, "shares_within_0.3_eV_of_the_conduction_band_bottom_percent": {"Ba 5d": 78, "Si 3p": 6, "Bi 6p": 1, "the rest": 14}, "shares_of_the_highest_filled_state_percent": {"Si 3p": 61, "Ba 5d": 26, "Bi 6p": 6, "the rest": 6}, "shares_of_the_lowest_empty_state_percent": {"Ba 5d": 86, "Si 3p": 2, "the rest": 13}}, "structure": {"cell": {"a": 8.807, "c": 16.413}, "sites": [["Ba", "4c", 0, 0, 0], ["Ba", "16l", 0.1737, 0.6737, 0.1391], ["Si", "8h", 0.3977, 0.8977, 0], ["Bi", "4a", 0, 0, 0.25]], "relaxed_in": "r²SCAN", "starting_structure": "a calculated one from the Alexandria database"}, "ground_state": {"method": "r²SCAN", "program": "our DFT code", "energy_above_hull_meV_per_atom": 0, "magnetic_order": "antiferromagnetic"}, "notes_on_the_results": {"notes": ["Part of Si 3p lies far down, among the s bands, which pull its lower mark down to −4.1 eV, so that isn't given as a value.", "The highest energy at which Ba 5p holds most of the states is −13.98 eV, and the next band begins 3.40 eV above that.", "The remaining notes are on the crystal's structure and ground state.", "Each spin is spread over several atoms or lies between them. The spin density's absolute value adds up to 0.96 μB per formula unit, and the moments within atomic spheres, without their signs, to 0.20. The state that counts as parallel spins has a net moment of 1.00 μB per formula unit.", "Another opposed order of its spins, which wasn't relaxed, may lie as low, and would have somewhat different moments and bands."]}, "run_times": {"this_property": ["Our DFT code, r²SCAN single point with density of states, 2 runs (32 atoms, 48 k-points, 196-point k-mesh for the density of states, spin-polarised): 2.9 to 4.6 min each on 16 vCPUs (Intel Xeon).", "Of these, the runs added for the analysis of the shells (methods run: r²SCAN) used 46 vCPU-minutes.", "A calculation may also rest on runs that weren't added for it."]}}